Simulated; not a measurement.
{"formula": "CaMgAu4", "space_group": "C2/m", "property": "band gap", "method": {"name": "HSE06, without phonons or spin–orbit coupling", "program": "dft", "known_error": "In our tests HSE06 closed several narrow gaps, of up to 0.3 eV, and an optical one of 0.75 eV. A zero can also be false where the real crystal has a lower symmetry."}, "structure": {"cell": {"a": 9.448, "b": 3.7, "c": 7.191, "beta": 109.89}, "sites": [["Ca", "2a", 0, 0, 0], ["Mg", "2c", 0, 0, 0.5], ["Au", "4i", 0.3405, 0, 0.206], ["Au", "4i", 0.338, 0, 0.6541]], "relaxed_in": "r²SCAN", "starting_structure": "a calculated one from the Alexandria database"}, "values": {"band_gap_eV": 0.0, "band_gap_with_spin_orbit_eV": null}, "ground_state": {"method": "r²SCAN", "program": "dft", "energy_above_hull_meV_per_atom": 63, "band_gap_eV": 0.0, "band_gap_with_spin_orbit_eV": 0.0, "magnetic_order": "none"}, "notes_on_the_results": {"notes": ["HSE06 with spin–orbit coupling wasn't run, since so plain a metal would have no gap with it either."]}, "run_times": {"this_property": ["HSE06 single point with band energies (6 atoms, 144 k-points, bands at 10 k-points): 24 s on 16 vCPUs (AMD EPYC)."]}}